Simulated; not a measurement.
{"step": "SiCl3* → SiCl2* + Cl*", "face": "Rh(100)", "about": "Part of a network of reactions for the thermal atomic layer deposition of Rh on itself. The slab was cut from the crystal at rev-vdW-DF2's lattice (a = 3.811 Å), and is 7.6 Å thick, with its lowest 60% of atoms held. In rev-vdW-DF2 its surface energy is 14% above that of the lowest face that was tried, (111). In rev-vdW-DF2's tests of this slab with Cl, CO and an adatom, a finer k-mesh than the energies' moved an energy of adsorption by up to 0.01 eV (0.6%), a wider cell (where the site was the same) by 0.007 eV (0.4%), and more held layers by 0.02 eV (1.1%), where the percentages are of those energies' mean size.", "method": "Plane-wave PAW DFT in our DFT code. rev-vdW-DF2 made the structures and vibrations, from starts that learned potentials proposed, and r²SCAN+rVV10, optB88-vdW and RPBE are single points on those structures. optB88-vdW is close kin to rev-vdW-DF2, so their agreement shows little, and RPBE has no dispersion, so it binds large fragments too weakly. A star marks what is adsorbed. Each fragment is alone in its cell on a clean face, where a film that grows is crowded and rough. Energies are electronic, with no zero-point energy unless they say so. The slab is Rh80, with its lowest 48 atoms held, in a cell of 1.16 nm² by 25 Å, with a dipole correction. Its k-mesh is 2×2 shifted for structures and 3×3 for energies, which are extrapolated from a Gaussian smearing of 0.2 eV. Each energy had a search for lower electronic states. rev-vdW-DF2's also tested for a magnet, and the other methods have spin only where it found one. Wavenumbers are with the slab held still, so by the reduced mass the stretch of a bond to one of its atoms is too low, by up to about half where that atom is much the lighter. Reactants and products are each at their lowest found, and apart, from runs that aren't among those timed here. Atoms count as bonded within 1.22 times the sum of their covalent radii plus 0.1 Å, and hollows of different stacking aren't told apart.", "search": "The learned potential PET-MAD began 18 scans and 40 guesses with the bonds half made, and refined the lowest, which it also tried at 24 other places. Another learned potential climbed from 32 copies of the lowest tops. DFT tried 4 of the lowest paths, and a lower one may exist. Moves between sites and conformers are taken to be faster than the step. One calculator jumped between all these structures, which is the likely cause of any warning on its trajectory's energy.", "known_errors": ["Against 15 barriers of small molecules on Ru, Rh, Ir and NiAl, derived from measurements (three are those of functionals that match molecular beams, one of them RPBE), the mean absolute error was 0.41 eV (46% of the mean size) in rev-vdW-DF2, 0.50 (55%) in r²SCAN+rVV10, 0.35 (39%) in optB88-vdW and 0.16 (18%) in RPBE. On average rev-vdW-DF2 put the 7 from the gas 0.56 eV (77%) too low, the 5 splittings on the surface 0.29 eV (31%) too low and the 3 recombinations 0.28 eV (22%) too high. In rev-vdW-DF2, 29 differences between them of over 0.2 eV (0.87 on average) were 58% off, and 86% had the right sign. So rev-vdW-DF2 missed our pass mark (0.2 eV and 25%, with differences under 50% off and 85% right in sign). RPBE met it. Trends between faces are barely tested. No measured case had a halogen, a precursor or a large ligand, or was on Mo or a silicide.", "A random 162 steps were searched again on PET-MAD alone, about three times as hard and from another seed. In rev-vdW-DF2 its top was over 0.1 eV lower (about 14% of a typical barrier) in 24, and that much higher in 11. Only 10 of the lower ones were converged saddles that lead to the products, and those were at most 0.5 eV lower.", "As a test of the program alone, VASP made r²SCAN+rVV10 single points on the same structures for 1099 steps of smaller fragments without spin. Its barriers differed from our DFT code's by a mean 0.004 eV (0.6% of their mean size), and by at most 0.03."], "outcome": "The top is a saddle that was converged on DFT's forces, with a negative curvature along its mode. DFT relaxations from its two sides gave the structures before and after it. Those could stop at 0.05 eV/Å, so either may be a shelf and no true minimum.", "top_above_the_reactants_eV": {"rev-vdW-DF2": 0.03, "r²SCAN+rVV10": 0.03, "optB88-vdW": 0.04, "RPBE": 0.05, "range": "0.02 eV, of values near zero (0.01 eV without RPBE)"}, "reaction_energy_eV": {"rev-vdW-DF2": -0.93, "r²SCAN+rVV10": -1.08, "optB88-vdW": -0.87, "RPBE": -0.75, "range": "0.33 eV, 36% of their mean size (0.21 eV without RPBE)", "signs": "agree"}, "rates": {"about": "By transition-state theory, at kT/h over the highest in free energy of the top and the two sides, with no tunnelling, diffusion or count of equivalent paths. Where two fragments meet, a constant is per site, and is to be multiplied by both coverages. The adsorbate's atoms vibrate harmonically on a rigid slab, with imaginary modes and those under 50 cm⁻¹ raised to that, which understates the entropy of what is loosely bound.", "°C": [200, 300, 400], "forward": {"rev-vdW-DF2_zero_point_change_to_the_top_eV": -0.01, "rev-vdW-DF2_prefactor_over_the_top_at_300_°C_per_s": "1.5e+12", "log10_rate_constant_per_s": {"rev-vdW-DF2": [11.9, 12.0, 12.0], "r²SCAN+rVV10": [11.9, 12.0, 12.0], "optB88-vdW": [11.8, 11.9, 11.9], "RPBE": [11.7, 11.8, 11.9], "range": [0.2, 0.2, 0.1], "range_without_RPBE": [0.1, 0.1, 0.1]}}, "backward": {"rev-vdW-DF2_zero_point_change_to_the_top_eV": 0.0, "rev-vdW-DF2_prefactor_over_the_top_at_300_°C_per_s": "1.7e+12", "log10_rate_constant_per_s": {"rev-vdW-DF2": [2.0, 3.7, 5.0], "r²SCAN+rVV10": [0.4, 2.4, 3.9], "optB88-vdW": [2.6, 4.3, 5.4], "RPBE": [3.7, 5.2, 6.2], "range": [3.3, 2.8, 2.3], "range_without_RPBE": [2.2, 1.9, 1.5]}}}, "in_rev-vdW-DF2": {"apart": {"SiCl3*": "Cl to 1 Rh; Si to 2 Rh; Cl to 2 Rh", "Cl*": "Cl to 4 Rh", "SiCl2*": "Cl to 2 Rh; Si to 2 Rh"}, "along_the_path": {"before": {"eV_against_the_top_on_the_structures_mesh": -0.02, "parting_Si2–Cl4_Å": 2.25, "bonded": "Cl to 1 Rh; Si to 2 Rh; Cl to 2 Rh"}, "top": {"eV_against_the_top_on_the_structures_mesh": 0.0, "parting_Si2–Cl4_Å": 2.28, "bonded": "Cl to 1 Rh; Si to 3 Rh; Cl to 2 Rh"}, "after": {"eV_against_the_top_on_the_structures_mesh": -0.76, "parting_Si2–Cl4_Å": 4.3, "bonded": "Cl to 2 Rh (×2); Si to 2 Rh"}}, "at_the_top": {"bonds_to_the_slab_Å": {"Cl1–Rh(s)": [2.5], "Si2–Rh(s)": [2.25, 2.65, 2.94], "Cl4–Rh(s)": [2.5, 2.57]}, "own_bonds_Å": {"Cl1–Si2": 2.2, "Si2–Cl3": 2.07, "Si2–Cl4": 2.28}, "bader_charge_e": 0.04, "bader_charges_e": {"Cl1": -0.62, "Si2": 1.92, "Cl3": -0.71, "Cl4": -0.56}, "work_function_eV": {"clean": 5.37, "with_it": 5.33}, "d_band_centre_of_the_bonded_atoms_when_clean_eV": -1.69, "largest_move_of_a_slab_atom_Å": 0.12, "wavenumbers_cm-1": "18i 51 66 87 108 153 163 171 237 310 370 523", "structure_Å": "Cl1 0.00 0.00 2.59; Si2 0.93 -1.88 1.95; Cl3 0.86 -3.03 3.67; Cl4 3.05 -1.06 2.15; Rh(s) 0.00 0.20 0.10; Rh(s) -0.01 -2.54 0.01; Rh(s) 2.71 -2.57 0.10; Rh(s) 2.75 0.25 0.05"}}, "run_times": ["a search for a fragment's poses with the learned potential PET-MAD (84 atoms): 629 s on 16 vCPUs (AMD EPYC).", "a search for a step's saddles with the learned potential PET-MAD (84 atoms): 629 s on 16 vCPUs (AMD EPYC).", "rev-vdW-DF2 search for a saddle and its ends in our DFT code, with the learned potential PET-MAD choosing the steps, 2 runs (84 atoms): 609 to 2,184 s each on 16 vCPUs (AMD EPYC).", "rev-vdW-DF2 relaxation of a slab in our DFT code (80 atoms): 67 s on 16 vCPUs (Intel Xeon).", "rev-vdW-DF2 single point on a slab in our DFT code, with a search for lower electronic states, 3 runs (80 to 84 atoms): 36 to 1,475 s each on 16 vCPUs (AMD EPYC, Intel Xeon).", "r²SCAN+rVV10 single point on a slab in our DFT code, with a search for lower electronic states, 2 runs (80 to 84 atoms): 157 to 669 s each on 16 vCPUs (AMD EPYC, Intel Xeon).", "optB88-vdW single point on a slab in our DFT code, with a search for lower electronic states, 2 runs (80 to 84 atoms): 55 to 129 s each on 16 vCPUs (AMD EPYC, Intel Xeon).", "RPBE single point on a slab in our DFT code, with a search for lower electronic states, 2 runs (80 to 84 atoms): 83 to 153 s each on 16 vCPUs (Intel Xeon).", "searches for saddles and their ends with a learned potential, and not DFT (84 atoms): 17 s on one shared H100.", "rev-vdW-DF2 force constants of an adsorbate by finite differences in our DFT code (84 atoms): 1,547 s on 16 vCPUs (Intel Xeon)."]}